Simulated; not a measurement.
{"formula": "MgMn2Ge4O12", "space_group": "C2", "property": "magnetic ground state among collinear orders", "method": {"name": "r²SCAN+U (U = 1.7 eV on Mn)", "program": "dft", "known_error": "On oxides and halides with a U in our tests, it told rightly whether a magnet has a net moment or is an antiferromagnet in 158 of 184, missed measured ordered moments by 0.3 μB on average, and gave an order to 10 of 11 that really have none. Its competing phases and elements may have used any of our builds. Put on one zero, their energies agreed within 0.13 meV per atom in nine of ten, but about one magnetic run in fifty ended in another state."}, "notes": ["The moments are spins alone, and a site's is that within a sphere whose radius is about 0.4 of its atom's shortest bond.", "A label such as Mn1 counts that element's sites, in the structure's order.", "In our tests on oxides, the gap in r²SCAN with a U missed measured ones by 0.5 eV on average, and was about as often too wide as too narrow."], "caution": "Some of these results are doubtful; see the notes after them.", "values": {"magnetic_order": "ferromagnetic", "kind_of_order_is_decided_in_this_method": false, "net_moment_μB_per_formula_unit": 8.0, "magnetisation_T": 0.41, "site_moments_μB": {"Mn1": 3.3, "Mn2": 3.35}, "list_of_orders": [{"order": "spins opposed in half of the Mn1–Mn2 pairs at 3.19 Å and half at 5.61 Å", "energy_meV_per_magnetic_atom": -0.3}, {"order": "parallel spins", "energy_meV_per_magnetic_atom": 0}, {"order": "spins opposed in all of the Mn1–Mn2 pairs at 3.19 Å and all at 5.61 Å", "energy_meV_per_magnetic_atom": 0.1}, {"order": "spins opposed in half of the Mn1–Mn2 pairs at 3.19 Å and none at 5.61 Å", "energy_meV_per_magnetic_atom": 1.1}]}, "structure": {"cell": {"a": 9.841, "b": 8.628, "c": 5.644, "beta": 108.42}, "sites": [["Mg", "2a", 0, -0.0014, 0], ["Mn", "2a", 0, 0.3647, 0], ["Mn", "2b", 0, 0.1934, 0.5], ["Ge", "4c", 0.1993, 0.6846, 0.9763], ["Ge", "4c", 0.2041, 0.8681, 0.4884], ["O", "4c", 0.1106, 0.3543, 0.4105], ["O", "4c", 0.112, 0.185, 0.9217], ["O", "4c", 0.121, 0.0473, 0.4079], ["O", "4c", 0.1259, 0.7736, 0.6866], ["O", "4c", 0.1332, 0.8041, 0.1703], ["O", "4c", 0.1492, 0.4954, 0.9884]], "relaxed_in": "r²SCAN+U (U = 1.7 eV on Mn)", "starting_structure": "a calculated one from the Materials Project"}, "ground_state": {"method": "r²SCAN+U", "program": "dft", "energy_above_hull_meV_per_atom": 65}, "notes_on_the_results": {"notes": ["By their coarse meshes of k-points, the list's energies can be several meV off.", "The magnetic order is undecided, since the lowest states are too close to rank with confidence. One of them has opposed spins and no net moment, and the values are for another.", "No state is clearly lower than this one, of those found from ten collinear starts. The list's distances and energies, per Mn, are from rougher runs with fewer k-points, on the structure relaxed from parallel spins. With the full k-points, and relaxed only where that promised a gain, the best other state lies 0.3 meV per Mn lower. That is so slight that parallel spins are shown by convention. The gap depends on the order: in r²SCAN+U and on the same k-points, another state, with opposed spins and no net moment, has a gap that is 0.07 eV wider. In the rougher runs, an opposed order at +1.5 meV per Mn has a gap in r²SCAN+U that is 0.38 eV wider than parallel spins'. The list leaves out further states, from +1.5 up.", "The electrons with a U may settle in several states, and this is the lowest that a search found in this cell."]}}